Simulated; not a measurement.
{"formula": "Li4MnSn2Se7", "space_group": "Cc", "property": "refractive index and optical absorption", "method": {"name": "r²SCAN+rVV10 by independent particles, moved to HSE06's gap, without excitons, local fields, phonons or spin–orbit coupling", "program": "dft", "known_error": "We have no test on magnets, and in our tests on 54 other crystals with direct gaps over 1.2 eV, it missed the refractive index measured below the gap by 3% on average."}, "notes": ["In a magnet one shift for all transitions is crude, and those within an ion's own shell, which colour many such crystals, are missing.", "Spin–orbit coupling, which is left out, narrows the band gap by an estimated 0.07 eV, and may move the onsets by as much.", "The onsets share the error of HSE06's gap. In our tests on eight chalcogenides of divalent manganese, HSE06 missed the measured gap by 0.3 eV on average, and was about 1 eV too narrow in the one oxide.", "The remaining notes are on the crystal's structure and ground state.", "Without a U, the gap in r²SCAN+rVV10 of a compound with moments on an open d shell can be several times too narrow.", "r²SCAN+rVV10 can choose the wrong magnetic order, or give one to a crystal that really has none."], "values": {"refractive_index_at_long_wavelengths": 2.32, "electronic_permittivity": 5.4, "refractive_index_at_589_nm": 2.52, "refractive_index_at_589_nm_by_polarisation": {"along b": 2.5, "at 10° from c": 2.52, "nearly perpendicular to the bc plane": 2.54}, "birefringence_at_long_wavelengths": 0.011, "birefringence_at_589_nm": 0.034, "abbe_number": null, "onset_of_direct_absorption_at_1_per_μm_eV": 2.53, "onset_above_band_gap_eV": 0.04, "onset_of_direct_absorption_at_10_per_μm_eV": 2.79, "direct_absorption_at_589_nm_per_μm": 0, "efficiency_of_an_ideal_solar_cell_0.5_μm_thick_by_direct_absorption_percent": 11.8}, "structure": {"cell": {"a": 18.19, "b": 7.215, "c": 10.738, "beta": 93.21}, "sites": [["Li", "4a", 0, 0.1576, 0], ["Li", "4a", 0.0726, 0.3174, 0.3634], ["Li", "4a", 0.2132, 0.3273, 0.0775], ["Li", "4a", 0.3567, 0.3279, 0.7816], ["Mn", "4a", 0.2854, 0.1496, 0.4251], ["Sn", "4a", 0.1443, 0.1543, 0.7041], ["Sn", "4a", 0.4276, 0.1701, 0.1361], ["Se", "4a", 0.0384, 0.3391, 0.8015], ["Se", "4a", 0.1043, 0.1705, 0.1627], ["Se", "4a", 0.1825, 0.3374, 0.5169], ["Se", "4a", 0.2469, 0.1794, 0.8741], ["Se", "4a", 0.3225, 0.3326, 0.2362], ["Se", "4a", 0.3934, 0.1622, 0.5852], ["Se", "4a", 0.4621, 0.3345, 0.9446]], "relaxed_in": "r²SCAN+rVV10", "starting_structure": "a calculated one from the Materials Project"}, "ground_state": {"method": "r²SCAN+rVV10", "program": "dft", "energy_above_hull_meV_per_atom": 0, "magnetic_order": "antiferromagnetic"}, "notes_on_the_results": {"notes": ["Every transition is moved up by 0.65 eV, which makes the least direct gap 2.49 eV, as in HSE06. That is also its band gap.", "The transition across r²SCAN+rVV10's least direct gap, at Γ, is allowed: its Kane energy 2|p|²/m is 1.19 eV, as a mean over polarisations. Another strong transition lies only 0.09 eV higher, and isn't counted.", "The polarisations' onsets lie close together: their spread, from where one reaches 1 per μm to where all do, is 0.04 eV.", "Up to 9 eV, the mean ε₂, smoothed by 0.1 eV, has peaks of 7.6 at 6.3 eV and 6.3 at 8.3 eV.", "The mean index rises by 0.3088 from 656 to 486 nm, for an Abbe number of 4.9, which doesn't count, since the crystal absorbs at or near those wavelengths.", "Sunlight (AM1.5G) offers 6.3 mA/cm² above the band gap of 2.49 eV, of which a film 500 nm thick on a mirror, with no reflection at its front, absorbs 5.9. With only the radiative loss of a perfect absorber with that gap, a film's efficiency would be 11.8%."]}, "run_times": {"this_property": ["HSE06 single point with band energies (28 atoms, 12 k-points, bands at 4 k-points, spin-polarised): 1.8 min on 32 vCPUs (AMD EPYC).", "r²SCAN+rVV10 single point with independent-particle optics (28 atoms, 60 k-points, 30-point k-mesh for the optics, 305 bands, k·p interpolation between the k-points, spin-polarised): 4.3 min on 16 vCPUs (AMD EPYC).", "r²SCAN+rVV10 single point with independent-particle optics (28 atoms, 60 k-points, 1 k-point for the optics, 59 empty bands, spin-polarised): 3.3 min on 16 vCPUs (AMD EPYC).", "Together these used 3.0 vCPU-hours."]}}